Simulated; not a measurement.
{"property": "migration barrier of a dopant or an impurity", "host": "Al2O3", "host_structure": "θ-phase", "guest": "Cu", "defect": "interstitial Cu", "charge": 1, "unpaired_electrons": 0, "choice_of_charge": "A rough first look in r²SCAN tried the charges +2, +1 and 0. This one was taken as the lowest of those over part of the gap. It needn't be the stable one at a given Fermi level.", "definition": "The highest point of the lowest path that was found on which the guest can travel without end in at least one direction, counted from the defect's lowest form (a form is a relaxed local minimum), at a fixed charge and spin. As for diffusion in equilibrium, the path needn't pass through that form, though a guest that starts there has to get out of it first. The guest may take a host atom's site while that atom stays beside it (within 3.3 Å for the lowest form, unless the path has a lower one, and about 4.7 Å on the way, or 0.3 Å more in the larger cell). It leaves out the energy to form the defect, and any trapping at others.", "method": "Plane-wave PAW DFT in our DFT code, on the host's r²SCAN lattice, with the supercell fixed and all atoms free. Forms were relaxed from many starts and joined by climbing-image elastic bands, in r²SCAN at 420 eV, in 100 sites with one mean-value k-point. The search then went on from its low forms and hops in 240 sites with the Γ point. In all it took 103 relaxations and 59 bands in r²SCAN. r²SCAN's barrier is from single points on the deciding structures, at 520 eV with one mean-value k-point. HSE06's adds to each of those the change from r²SCAN to HSE06 in the 100-site cell, where both relaxed the forms and the bands. HSE06 had no search of its own. The barrier has no spin polarisation. Single points at 420 eV, with the searches' k-points, then tested the lowest form and the highest saddle against r²SCAN's triplet and, if that lay under 2.5 eV above, against a start with opposite spins. Warnings about magnetism can come from those. A charged cell has a uniform background, and no correction, which would nearly cancel in a barrier. There is no zero-point, thermal, spin–orbit or added dispersion term.", "known_errors": "Against measured barriers of interstitials, r²SCAN missed 13 in covalent semiconductors, mostly silicon, by 0.11 eV on average (at worst 0.75 too low); 5 of H, Li and He in TiO₂, SnO₂ and In₂O₃ by 0.42 eV on average (at worst 1.15 too low); and 10 loosely measured ones, most in nitrides, by 0.43 eV on average (at worst 1.15 too low). HSE06 did about as well. None was of a halogen or in HfO₂, ZrO₂ or Al₂O₃, and a measured barrier can include trapping or be along a harder direction. The search can miss a lower form or path. A second one, with other random starts and twice the effort, moved 3 of 97 barriers by over 0.1 eV. VASP, on the same structures, came within 0.02 eV of 18 r²SCAN barriers of closed-shell defects in hosts with a gap, on average, and 0.11 at worst.", "migration_barrier_eV": {"r2SCAN": 0.07, "HSE06": 0.03}, "r2SCAN_barrier_is_for_travel": "along [0 1 0]", "directions": {"about": "These are r²SCAN's as relaxed, and those by extent count from form A. Directions and planes are in the conventional cell, and stand for their equivalents, which together may span more dimensions than one path does. All but the lowest had a lighter search, and so are upper bounds.", "r2SCAN_barriers_by_extent_of_travel_eV": {"along [0 1 0]": 0.08, "within the (2 0 -1) plane": 1.97, "in all three dimensions": 2.39}}, "path": {"about": "Structures and energies here are r²SCAN's as relaxed, before the final single points, and energies count from form A. A letter stands for all of a form's copies by symmetry, and a hop may be taken either way. Up to five of the lowest forms are listed, with those on the path. Other atoms than those named may lie well off their sites.", "forms": {"A": {"r2SCAN_energy_eV": 0.0, "is": "Cu between the sites. Nearest to the guest are 2 O at 1.78 Å."}, "B": {"r2SCAN_energy_eV": 0.2, "is": "Cu between the sites. Nearest to the guest are 2 O at 1.83 to 1.89 Å and 2 O at 2.11 to 2.12 Å."}, "C": {"r2SCAN_energy_eV": 1.05, "is": "Cu between the sites, with a displaced Al atom 2.4 Å from it. Nearest to the guest are 3 O at 1.84 to 1.96 Å and 1 O at 2.27 Å."}, "D": {"r2SCAN_energy_eV": 1.72, "is": "Cu between the sites. Nearest to the guest are 2 O at 1.78 Å."}, "E": {"r2SCAN_energy_eV": 1.83, "is": "Cu between the sites. Nearest to the guest are 2 O at 1.79 to 1.91 Å, 1 O at 2.17 Å and 1 Al at 2.22 Å."}}, "hops": [{"hop": 1, "between": ["A", "A"], "largest_moves": "Cu by 1.4 Å", "r2SCAN_energies_along_it_eV": [0.0, 0.03, 0.08, 0.03, 0.0], "is_the_highest": true}], "a_sequence_of_hops_that_repeats": [1], "at_the_highest_saddle": "Nearest to the guest are 3 O at 1.82 to 1.96 Å."}, "r2SCAN_as_relaxed_by_sites_in_the_supercell_eV": {"100": 0.07, "240": 0.08, "100, for the larger cell's form and saddle": 0.07}, "structures": {"about": "The cells are the host's r²SCAN ones. The atoms are those within 4.5 Å of the guest, in Å from it, as r²SCAN relaxed them. The saddle needn't lie beside the lowest form.", "space_group": "C2/m (12)", "conventional_cell_ang": [[11.807, 0.0, 0.0], [0.0, 2.909, 0.0], [-1.365, 0.0, 5.451]], "supercell_ang": [[2.729, 8.728, -10.903], [2.729, -8.728, -10.903], [-13.171, 0.0, 5.451]], "lowest_form": ["Cu 0.00 0.00 0.00", "O 1.50 0.78 -0.55", "O -1.50 -0.79 0.55", "Al 1.81 0.77 1.27", "Al -1.81 -0.78 -1.27", "O -0.34 -0.74 -2.36", "O 0.34 0.73 2.36", "O -1.25 2.15 0.61", "O 1.25 -2.16 -0.61", "Al -1.64 0.76 1.83", "Al 1.64 -0.77 -1.83", "Al -1.63 2.18 -1.12", "Al 1.63 -2.18 1.12", "O -2.60 0.75 -1.45", "O 2.61 -0.76 1.45", "O -0.29 2.15 -2.32", "O 0.29 -2.15 2.32", "Al 1.58 2.23 -1.76", "Al -1.58 -2.24 1.76", "O 1.69 0.70 -3.08", "O -1.69 -0.71 3.08", "O 2.61 2.27 1.46", "O -2.61 -2.28 -1.45", "O -3.42 0.74 1.42", "O 3.43 -0.74 -1.42", "Al -0.16 0.72 -3.72", "Al 0.16 -0.73 3.72", "O 1.22 3.64 -0.59", "O -1.22 -3.64 0.59", "O -1.69 2.17 3.11", "Al 1.61 3.66 1.12", "O 1.69 -2.18 -3.11", "Al -1.60 -3.67 -1.12", "O 3.40 2.20 -1.42", "O -3.40 -2.21 1.42", "Al -1.53 3.64 1.73", "Al 1.53 -3.65 -1.73", "O 0.31 3.62 2.36", "Al 0.16 2.18 3.74", "O -0.30 -3.63 -2.35", "Al -0.16 -2.19 -3.74"], "highest_saddle": ["Cu 0.00 0.00 0.00", "O 1.70 0.00 -0.64", "O -1.20 -1.46 0.52", "O -1.20 1.46 0.52", "Al 2.01 0.00 1.19", "O 0.53 0.00 2.29", "Al -1.54 0.00 1.83", "Al -1.54 -1.48 -1.25", "Al -1.54 1.48 -1.25", "O -0.14 -1.44 -2.39", "O -0.14 1.44 -2.39", "O -2.43 0.00 -1.50", "Al 1.77 -1.49 -1.83", "Al 1.77 1.49 -1.83", "O 1.39 -2.89 -0.65", "O 1.39 2.89 -0.65", "O 2.78 -1.52 1.39", "O 2.78 1.52 1.39", "O -3.28 0.00 1.37", "Al 1.78 -2.92 1.06", "Al 1.78 2.92 1.06", "O 1.86 0.00 -3.14", "Al -1.38 -2.94 1.69", "Al -1.38 2.94 1.69", "O -1.53 -1.44 3.05", "O -1.53 1.44 3.05", "O 0.46 -2.88 2.28", "O 0.46 2.88 2.28", "Al 0.01 0.00 -3.78", "Al 0.34 -1.46 3.67", "Al 0.34 1.46 3.67", "O -2.41 -2.95 -1.48", "O -2.41 2.95 -1.48", "O 3.59 -1.48 -1.49", "O 3.59 1.48 -1.49", "O -1.83 0.00 -4.10"]}, "warnings_in_any_run_including_those_set_aside": {"cutoff_below_recommended": "The cutoff of 420 eV is below the recommended 500 eV.", "barrier_in_doubt": "The path is highest at an end point, so it has no barrier, to the accuracy of force_tolerance.", "neb_end_point": "The last end point is at least 0.137 eV higher than another geometry on the same side of the energy maximum, so the barrier from this end point is underestimated."}, "run_times": ["a first look at one charge, with several r²SCAN relaxations side by side, in our DFT code (101 atoms): 232 s on 16 vCPUs (AMD EPYC).", "a stretch of the search, which is many r²SCAN relaxations and elastic bands, in our DFT code, 2 runs (101 to 241 atoms): 1,547 to 3,308 s each on 16 vCPUs (AMD EPYC).", "r²SCAN single point, in our DFT code, 2 runs (101 atoms): 20 to 24 s each on 16 vCPUs (AMD EPYC).", "r²SCAN single point, at the higher cutoff and on the finer mesh, in our DFT code, 3 runs (241 atoms): 37 to 38 s each on 16 vCPUs (AMD EPYC).", "relaxations in r²SCAN and then in HSE06, in our DFT code, 2 runs (101 atoms): 49 to 73 s each on 16 vCPUs (AMD EPYC).", "elastic bands in r²SCAN and then in HSE06, with their ends' relaxations, in our DFT code (101 atoms): 271 s on 16 vCPUs (AMD EPYC).", "HSE06 single point, in our DFT code (101 atoms): 38 s on 16 vCPUs (AMD EPYC).", "r²SCAN single points that test a closed shell against spin-polarised states, in our DFT code, 3 runs (101 to 241 atoms): 46 to 79 s each on 16 vCPUs (AMD EPYC)."]}